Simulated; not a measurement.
{"formula": "Ba2ErPuO6", "space_group": "C2/m", "property": "band gap", "method": {"name": "HSE06, without phonons or spin–orbit coupling", "program": "our DFT code", "known_error": "We have no test on such magnets, and in our tests on four magnetic dioxides of actinides HSE06 missed the measured gap by 0.3 eV on average."}, "notes": ["Whether the gap is direct is judged in the zone of the magnetic cell, which is twice as large as the crystal's primitive cell and folds its bands.", "Real 4f levels can lie within the gap, and absorb light below it.", "Spin–orbit coupling, which is left out, splits a partly filled f shell, and may change this gap markedly.", "The remaining notes are on the crystal's structure and ground state.", "Er is calculated as trivalent, with its 4f electrons held in the core, so their moment and levels are left out. Its PAW file is pslibrary's, regenerated with an added f projector that was set by agreement with VASP.", "A partly filled 5f shell has several states in r²SCAN, and a calculation can end in one that is up to 0.1 eV per atom above the lowest, with another gap and another ranking of the magnetic orders. An order of the 5f electrons can distort a crystal far more here than it really does: in our tests it strained a cubic one by 3.5%.", "r²SCAN puts the filled 5f levels of plutonium too high and the empty ones too low, so the real gap may be much wider than r²SCAN's, as it was by 1.5 to 2 eV in our tests of three dioxides.", "The ground state's values with spin–orbit coupling are our DFT code's without it, plus the changes that VASP finds in r²SCAN, since our DFT code can't add it with our PAW files that hold 4f electrons in the core.", "r²SCAN can choose the wrong magnetic order, or give one to a crystal that really has none."], "caution": "The crystal's structure or ground state is in some doubt; see the notes after the results.", "structure": {"cell": {"a": 10.556, "b": 6.092, "c": 6.138, "beta": 125.55}, "sites": [["Ba", "4i", 0.2502, 0, 0.7549], ["Er", "2a", 0, 0, 0], ["Pu", "2d", 0, 0.5, 0.5], ["O", "4i", 0.2555, 0, 0.3183], ["O", "8j", 0.0339, 0.2545, 0.7789]], "relaxed_in": "r²SCAN", "starting_structure": "a calculated one from the Alexandria database"}, "values": {"band_gap_eV": 3.13, "gap_type": "indirect, but nearly direct", "least_direct_gap_eV": 3.15, "band_gap_with_spin_orbit_eV": null}, "ground_state": {"method": "r²SCAN", "program": "our DFT code", "energy_above_hull_meV_per_atom": 0, "band_gap_eV": 1.36, "band_gap_with_spin_orbit_eV": 1.34, "magnetic_order_without_4f_moments": "antiferromagnetic"}, "notes_on_the_results": {"notes": ["HSE06 with spin–orbit coupling isn't set up here for magnets. The change that the coupling makes in VASP's r²SCAN would leave a gap of 3.11 eV, but what it does to this partly filled shell there needn't hold in HSE06.", "The remaining notes are on the crystal's structure and ground state.", "The crystal's relaxation began in space group I4/m with 10 atoms in the primitive cell, and didn't keep that symmetry.", "The ground state's moments on plutonium are the spins alone, without the orbital moments that spin–orbit coupling brings. The real moments on plutonium, and their order, may be quite different, or they may vanish."]}, "run_times": {"this_property": ["Our DFT code, HSE06 single point with band energies, with its SCF unconverged, 2 runs (20 atoms, 24 k-points, bands at 5 k-points, spin-polarised): 1.8 to 3.1 min each on 16 vCPUs (Intel Xeon).", "Our DFT code, PBEsol+U single point, 2 runs (20 atoms, 12 k-points, spin-polarised): 30 to 97 s each on 4 vCPUs (Intel Xeon).", "Our DFT code, PBEsol+U search for the lowest filling of the orbitals (20 atoms, 12 k-points, spin-polarised, light settings): 4.6 min on 4 vCPUs (Intel Xeon).", "Our DFT code, HSE06 single point with band energies (20 atoms, 24 k-points, bands at 5 k-points, spin-polarised): 24 min on 16 vCPUs (Intel Xeon).", "Together these used 8.2 vCPU-hours."]}}